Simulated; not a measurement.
{"formula": "MgMn4Rh5", "space_group": "P4/mmm", "property": "electric field gradients and quadrupole couplings", "method": {"name": "r²SCAN", "program": "dft", "known_error": "In our tests on 74 crystals, none a known magnet or with a U, 83 quadrupole couplings lay typically 10% from the measured ones, but small ones can be far off, and in four salts with nearly degenerate d orbitals Fe's Mössbauer splittings were mostly 1.6 to 3 times too large."}, "notes": ["The gradients are for atoms at rest. Vzz is the tensor's principal value of largest size. A coupling is the size of eQVzz/h, for the isotope's tabulated quadrupole moment Q (Stone, IAEA, INDC(NDS)-0833, 2021). A site's number counts its element's sites in the structure's order.", "The gradients are those of the magnetic state, whose order, uneven filling of the orbitals or slight distortion can give a site a gradient or an asymmetry that the structure's symmetry forbids. Where it makes a site's atoms differ, the largest is given. An NQR line leaves out the hyperfine field of that order, which would split it.", "The remaining notes are on the crystal's structure and ground state.", "r²SCAN can give a metal moments that are too large, or that the real one lacks, and can choose the wrong order.", "r²SCAN's large moments on Mn made several metals' volumes over 5% too large in our tests."], "caution": "Some of these results are doubtful; see the notes after them.", "values": {"sites": {"Mg": {"Vzz_1e21_V_per_m2": -0.08, "asymmetry": 0.0, "isotope": "25Mg", "quadrupole_coupling_size_MHz": 0.407, "highest_NQR_line_MHz": 0.122}, "Mn1": {"Vzz_1e21_V_per_m2": -0.08, "asymmetry": 0.0, "Vzz_axis": "along c", "isotope": "55Mn", "quadrupole_coupling_size_MHz": 0.613, "highest_NQR_line_MHz": 0.184}, "Mn2": {"Vzz_1e21_V_per_m2": -0.09, "asymmetry": 0.0, "Vzz_axis": "along c", "isotope": "55Mn", "quadrupole_coupling_size_MHz": 0.743, "highest_NQR_line_MHz": 0.223}, "Rh1": {"Vzz_1e21_V_per_m2": null}, "Rh2": {"Vzz_1e21_V_per_m2": 1.54, "asymmetry": 0.0}, "Rh3": {"Vzz_1e21_V_per_m2": 0.54, "asymmetry": 0.0}}}, "structure": {"cell": {"a": 3.041, "c": 15.147}, "sites": [["Mg", "1a", 0, 0, 0], ["Mn", "2g", 0, 0, 0.2026], ["Mn", "2g", 0, 0, 0.4007], ["Rh", "1d", 0.5, 0.5, 0.5], ["Rh", "2h", 0.5, 0.5, 0.1058], ["Rh", "2h", 0.5, 0.5, 0.3024]], "relaxed_in": "r²SCAN", "starting_structure": "a calculated one from the Alexandria database"}, "ground_state": {"method": "r²SCAN", "program": "dft", "energy_above_hull_meV_per_atom": 2, "magnetic_order": "antiferromagnetic"}, "notes_on_the_results": {"notes": ["In 10²¹ V/m², Vzz comes out as −0.24 (asymmetry 0.00) at Rh1. That isn't given as a value, since it changes much with the k-points.", "At Mn1, a coarser mesh of k-points changes the gradient by 17%.", "At Mn2, a coarser mesh of k-points changes the gradient by 41%.", "By Löwdin's projections, Mn1's d orbitals hold 5.51 electrons, and dxy + dx²−y² − (dxz + dyz)/2 − dz² is 0.00, with z along the axis of Vzz; Mn2's d orbitals hold 5.51 electrons, and dxy + dx²−y² − (dxz + dyz)/2 − dz² is −0.01, with z along the axis of Vzz. These counts move charge from anions to cations, so they compare only between sites with like neighbours, and to about 0.03 electron. A positive imbalance makes Vzz more positive, but uneven p orbitals, which aren't counted, often outweigh it.", "At Mg, Rh2 and Rh3, a coarser mesh of k-points may change the gradient by up to a quarter, or by 0.04 × 10²¹ V/m² where it is small."]}, "run_times": {"this_property": ["r²SCAN single point with electric field gradients, 2 runs (20 atoms, spin-polarised): 62 s (324 k-points) and 89 s (900 k-points) on 16 vCPUs (AMD EPYC).", "r²SCAN single point (20 atoms, 324 k-points, spin-polarised): 92 s on 16 vCPUs (AMD EPYC).", "Together these used 65 vCPU-minutes."]}}